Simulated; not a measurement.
{"material": "amorphous Al₀.₆Ta₀.₄O₁.₁₆N₀.₅ on Si", "family": "amorphous insulators on silicon, germanium and other cubic channels", "design": {"channel": "Si", "host": "Al", "guest": "Ta", "share": 0.4, "nitrogen": 0.3}, "what": "one cell of amorphous Al₀.₆Ta₀.₄O₁.₁₆N₀.₅", "formula": "Al26Ta17N21O50", "method": "Quenched from the melt with the learned potential PET-MAD, which also gave the vibrations, and relaxed with its cell in r²SCAN (our DFT code). The gap with vibrations is from one snapshot, so its difference from the gap at rest is noisy. A gap is at Γ. It passes over one filled level for every 20 anions, and up to as many empty ones that are spread over fewer than ten atoms. The optical permittivity is from r²SCAN in VASP.", "check_against_measurements": {"summary": "This method failed its check, against internal photoemission from one group on 12 channels and photoemission from seven groups on silicon. Between channels, a change in the insulator's conduction edge over the channel's valence edge was 0.68 eV off (root mean square), where 0.5 was allowed and predicting no change gives 0.70. A change of insulator was 0.69 eV off for electrons, against 0.64, and 0.87 for holes, against 0.92. Without silica, both were about twice as far off as predicting no change. Against internal photoemission, the conduction edges of insulators other than silica lay 0.5 eV too low on silicon, on average, and 0.5 eV too high on germanium. Barriers for holes were 0.7 eV too high on average, and Al₂O₃'s and HfO₂'s on silicon 0.9 to 2.3 eV too high. Nine of the alloy channels weren't compared, SiGe among them. The channel's gap, which the barrier for electrons subtracts, is unchecked, as are the density, the permittivity and the bonds.", "properties": {}}, "caveats": ["By our own rule, a cell is partly crystallised if its cations' strongest Bragg peak is over half a perfect crystal's. Glassy ones have 0.15 to 0.4 of it, and some lie between.", "The hybrid's gaps of these glasses can miss those of real films by about 2 eV either way. Silica's is 9.9 eV against a measured 8.9 (Afanas'ev and Stesmans, 2000)."], "quench_ps": 14.1, "partly_crystallised": false, "density_g_cm3": 5.584, "optical_permittivity_zz": 4.108, "gap_ev": {"r2scan": 2.78, "hse06": 3.599, "dielectric_dependent_pbe0": 4.302, "dielectric_dependent_pbe0_with_vibrations": 4.193}, "cations": {"Al": {"anions_around": 4.154, "median_bond_angstrom": 1.806}, "Ta": {"anions_around": 5.647, "median_bond_angstrom": 2.031}}, "largest_force_left_ev_angstrom": 0.028, "structure_from_learned_potential": {"lattice_angstrom": [[11.347, 0.0, 0.0], [0.0, 11.347, 0.0], [0.0, 0.0, 11.347]], "sites_fractional": [["O", 0.5261, 0.9868, 0.2748], ["O", 0.2379, 0.2114, 0.7746], ["O", 0.0444, 0.4103, 0.3815], ["N", 0.1073, 0.0611, 0.5915], ["Al", 0.6721, 0.0426, 0.2816], ["Al", 0.2657, 0.7479, 0.1781], ["Al", 0.0095, 0.5561, 0.389], ["Al", 0.6471, 0.5367, 0.4664], ["N", 0.205, 0.2439, 0.3858], ["O", 0.9679, 0.7183, 0.937], ["N", 0.978, 0.9958, 0.1003], ["Al", 0.0697, 0.3735, 0.996], ["O", 0.4621, 0.3003, 0.4419], ["N", 0.196, 0.6521, 0.0588], ["O", 0.1038, 0.3385, 0.6163], ["Ta", 0.8782, 0.1675, 0.0842], ["Al", 0.4095, 0.4185, 0.5322], ["O", 0.9373, 0.2246, 0.2345], ["O", 0.3061, 0.6784, 0.3155], ["Al", 0.4887, 0.2548, 0.0722], ["O", 0.5294, 0.6237, 0.7142], ["Al", 0.0129, 0.9019, 0.2456], ["O", 0.737, 0.9223, 0.3642], ["Al", 0.7373, 0.3704, 0.6917], ["O", 0.2986, 0.6812, 0.5788], ["N", 0.6593, 0.7433, 0.2069], ["Al", 0.701, 0.1201, 0.5365], ["O", 0.5899, 0.1721, 0.9733], ["O", 0.495, 0.5505, 0.5085], ["O", 0.6583, 0.4301, 0.3527], ["O", 0.2768, 0.4631, 0.4661], ["N", 0.4114, 0.0141, 0.7938], ["O", 0.8382, 0.0507, 0.5714], ["Al", 0.2593, 0.6147, 0.4436], ["O", 0.7926, 0.5537, 0.1968], ["N", 0.4922, 0.8032, 0.4492], ["N", 0.3794, 0.2651, 0.949], ["O", 0.5931, 0.6193, 0.021], ["O", 0.7448, 0.0883, 0.162], ["Al", 0.1551, 0.364, 0.4787], ["Ta", 0.8265, 0.7094, 0.2716], ["Ta", 0.9749, 0.9632, 0.4994], ["O", 0.935, 0.8286, 0.3692], ["Ta", 0.3176, 0.3682, 0.8317], ["O", 0.7375, 0.51, 0.5919], ["O", 0.0419, 0.8412, 0.597], ["O", 0.2081, 0.8447, 0.7315], ["O", 0.1187, 0.4025, 0.1407], ["Ta", 0.6316, 0.5194, 0.1646], ["O", 0.6703, 0.68, 0.4097], ["Ta", 0.3191, 0.1055, 0.893], ["Al", 0.1061, 0.2062, 0.6831], ["Ta", 0.502, 0.7224, 0.2897], ["O", 0.4448, 0.2176, 0.213], ["N", 0.9387, 0.9141, 0.8125], ["O", 0.6821, 0.2774, 0.5662], ["O", 0.5802, 0.385, 0.0901], ["Ta", 0.5717, 0.5539, 0.8512], ["Al", 0.1848, 0.0849, 0.4402], ["O", 0.3933, 0.5192, 0.8938], ["Ta", 0.127, 0.6986, 0.6556], ["Al", 0.4505, 0.9543, 0.1372], ["O", 0.3824, 0.3859, 0.6785], ["Al", 0.8389, 0.6357, 0.5822], ["O", 0.8664, 0.4269, 0.7711], ["N", 0.6695, 0.9973, 0.7802], ["O", 0.8735, 0.6114, 0.4302], ["Ta", 0.8288, 0.0624, 0.7846], ["O", 0.0122, 0.6151, 0.2481], ["N", 0.8135, 0.0505, 0.9518], ["N", 0.5869, 0.9983, 0.5435], ["Al", 0.6473, 0.0273, 0.9432], ["Al", 0.3646, 0.2028, 0.3461], ["O", 0.1882, 0.6273, 0.7898], ["O", 0.7884, 0.2934, 0.0225], ["Al", 0.6148, 0.7807, 0.0553], ["O", 0.7421, 0.8191, 0.9742], ["N", 0.3383, 0.0574, 0.4167], ["O", 0.9956, 0.1332, 0.7654], ["O", 0.3719, 0.7601, 0.9027], ["Al", 0.5365, 0.9704, 0.6993], ["Al", 0.4609, 0.9684, 0.4272], ["Ta", 0.0974, 0.2734, 0.2446], ["Al", 0.4541, 0.6967, 0.594], ["Al", 0.6166, 0.2974, 0.4168], ["Al", 0.355, 0.8575, 0.7897], ["N", 0.1682, 0.014, 0.9014], ["N", 0.6237, 0.4022, 0.817], ["N", 0.9641, 0.6354, 0.6876], ["Ta", 0.8924, 0.8798, 0.9853], ["Al", 0.2827, 0.6379, 0.9177], ["O", 0.976, 0.5046, 0.9838], ["N", 0.0504, 0.0199, 0.366], ["Ta", 0.6646, 0.8455, 0.4884], ["N", 0.9146, 0.7791, 0.1429], ["N", 0.166, 0.8732, 0.1852], ["O", 0.0098, 0.2343, 0.9982], ["O", 0.3473, 0.0299, 0.0508], ["N", 0.1752, 0.1529, 0.1632], ["Al", 0.6881, 0.2809, 0.9078], ["Ta", 0.0317, 0.6387, 0.0817], ["O", 0.4968, 0.5579, 0.2522], ["O", 0.1097, 0.6263, 0.4876], ["O", 0.1693, 0.4113, 0.8855], ["Ta", 0.0846, 0.9708, 0.7552], ["O", 0.6745, 0.1582, 0.3845], ["O", 0.7685, 0.7768, 0.5942], ["Ta", 0.1538, 0.0115, 0.0834], ["Ta", 0.899, 0.5733, 0.8333], ["O", 0.5658, 0.9315, 0.0343], ["O", 0.7424, 0.6156, 0.8415], ["O", 0.4638, 0.8309, 0.6784], ["O", 0.7649, 0.2257, 0.7764], ["N", 0.4227, 0.7974, 0.1623]]}, "structure_after_r2scan": {"lattice_angstrom": [[11.379, -0.235, -0.082], [-0.235, 11.383, -0.006], [-0.082, -0.006, 11.189]], "sites_fractional": [["O", 0.5243, 0.989, 0.2768], ["O", 0.2355, 0.2087, 0.7754], ["O", 0.0424, 0.4048, 0.3734], ["N", 0.1003, 0.061, 0.5922], ["Al", 0.6692, 0.0496, 0.282], ["Al", 0.2725, 0.7398, 0.1747], ["Al", 0.0054, 0.5487, 0.3811], ["Al", 0.644, 0.542, 0.471], ["N", 0.2033, 0.2377, 0.3836], ["O", 0.977, 0.736, 0.9378], ["N", 0.9775, 0.9955, 0.0992], ["Al", 0.0839, 0.3967, 0.0107], ["O", 0.4592, 0.301, 0.4417], ["N", 0.2088, 0.6403, 0.0565], ["O", 0.1026, 0.3363, 0.6136], ["Ta", 0.8795, 0.1685, 0.0859], ["Al", 0.4062, 0.4191, 0.528], ["O", 0.9422, 0.2113, 0.2438], ["O", 0.308, 0.6798, 0.3183], ["Al", 0.4918, 0.2521, 0.0712], ["O", 0.5435, 0.6356, 0.7133], ["Al", 0.0013, 0.8936, 0.2453], ["O", 0.7361, 0.9347, 0.3661], ["Al", 0.7383, 0.3751, 0.6907], ["O", 0.3, 0.6802, 0.5791], ["N", 0.6538, 0.7315, 0.2065], ["Al", 0.7019, 0.1277, 0.5359], ["O", 0.5909, 0.1715, 0.9725], ["O", 0.4923, 0.5543, 0.5077], ["O", 0.6519, 0.4377, 0.3537], ["O", 0.2739, 0.4613, 0.4623], ["N", 0.4063, 0.018, 0.7938], ["O", 0.8342, 0.0518, 0.5702], ["Al", 0.256, 0.6113, 0.4444], ["O", 0.7865, 0.5489, 0.1929], ["N", 0.4969, 0.8047, 0.4521], ["N", 0.3809, 0.2634, 0.9493], ["O", 0.5843, 0.6182, 0.0178], ["O", 0.7429, 0.0925, 0.1609], ["Al", 0.1507, 0.3597, 0.4727], ["Ta", 0.8198, 0.7013, 0.2698], ["Ta", 0.9672, 0.9541, 0.4962], ["O", 0.9227, 0.8224, 0.3731], ["Ta", 0.3189, 0.3657, 0.8308], ["O", 0.7367, 0.5176, 0.5963], ["O", 0.042, 0.8403, 0.5939], ["O", 0.2019, 0.8447, 0.737], ["O", 0.1524, 0.3996, 0.1522], ["Ta", 0.6232, 0.5212, 0.1662], ["O", 0.6722, 0.6863, 0.4161], ["Ta", 0.317, 0.1042, 0.8959], ["Al", 0.1033, 0.2054, 0.6828], ["Ta", 0.4991, 0.7171, 0.2957], ["O", 0.4496, 0.2145, 0.2141], ["N", 0.9281, 0.9159, 0.8024], ["O", 0.6827, 0.2836, 0.5644], ["O", 0.582, 0.3849, 0.0849], ["Ta", 0.5803, 0.5546, 0.8485], ["Al", 0.1829, 0.0795, 0.442], ["O", 0.3997, 0.518, 0.887], ["Ta", 0.1288, 0.6971, 0.6544], ["Al", 0.4524, 0.9523, 0.1371], ["O", 0.3821, 0.384, 0.6756], ["Al", 0.8433, 0.6416, 0.5801], ["O", 0.8705, 0.4287, 0.7727], ["N", 0.6654, 0.9996, 0.7808], ["O", 0.8726, 0.6039, 0.4273], ["Ta", 0.8259, 0.0653, 0.7807], ["O", 0.008, 0.6144, 0.2403], ["N", 0.8157, 0.0514, 0.9516], ["N", 0.5853, 0.0042, 0.5432], ["Al", 0.6486, 0.029, 0.9453], ["Al", 0.363, 0.1984, 0.3442], ["O", 0.1912, 0.6242, 0.7869], ["O", 0.7949, 0.291, 0.0195], ["Al", 0.6039, 0.7788, 0.055], ["O", 0.7333, 0.8182, 0.9724], ["N", 0.3351, 0.0524, 0.4163], ["O", 0.9951, 0.1351, 0.771], ["O", 0.3768, 0.7596, 0.9022], ["Al", 0.5306, 0.9767, 0.6984], ["Al", 0.459, 0.9679, 0.4285], ["Ta", 0.1034, 0.2638, 0.2344], ["Al", 0.4554, 0.7007, 0.5968], ["Al", 0.6127, 0.3013, 0.4151], ["Al", 0.3514, 0.8586, 0.792], ["N", 0.1621, 0.0121, 0.9042], ["N", 0.6268, 0.4026, 0.8148], ["N", 0.9669, 0.6374, 0.6894], ["Ta", 0.8841, 0.8819, 0.9817], ["Al", 0.291, 0.6312, 0.9152], ["O", 0.9918, 0.5217, 0.9907], ["N", 0.0535, 0.0038, 0.3647], ["Ta", 0.67, 0.855, 0.493], ["N", 0.8993, 0.7863, 0.145], ["N", 0.1414, 0.8362, 0.1662], ["O", 0.0198, 0.2554, 0.0285], ["O", 0.3458, 0.0194, 0.0506], ["N", 0.1841, 0.1369, 0.1648], ["Al", 0.6893, 0.282, 0.9057], ["Ta", 0.0493, 0.6757, 0.0859], ["O", 0.4874, 0.554, 0.2525], ["O", 0.1071, 0.6231, 0.4838], ["O", 0.1766, 0.4136, 0.8888], ["Ta", 0.0788, 0.9692, 0.7524], ["O", 0.6732, 0.1666, 0.3825], ["O", 0.7842, 0.787, 0.5898], ["Ta", 0.1495, 0.9997, 0.0821], ["Ta", 0.9086, 0.5715, 0.8398], ["O", 0.5675, 0.932, 0.0369], ["O", 0.7533, 0.6105, 0.8538], ["O", 0.4562, 0.8365, 0.6788], ["O", 0.764, 0.227, 0.7731], ["N", 0.4274, 0.7946, 0.1622]]}, "run_times": ["r²SCAN and HSE06 on the channel's crystal in our DFT code (8 atoms): 26 s on 16 vCPUs (Intel Xeon).", "melt, quench and vibrations of the glass with PET-MAD, 6 runs (114 atoms): 4,423 to 4,719 s each on 4 vCPUs (AMD EPYC).", "r²SCAN relaxation of the glass in our DFT code, 6 runs (114 atoms): 211 to 469 s each on 16 vCPUs (AMD EPYC, Intel Xeon).", "levels of the glass in our DFT code, once with HSE06 and twice with dielectric-dependent PBE0, 6 runs (114 atoms): 229 to 441 s each on 16 vCPUs (AMD EPYC, Intel Xeon).", "melt and quench of the insulator on the channel with PET-MAD, 10 runs (229 atoms): 650 to 1,356 s each on 16 vCPUs (AMD EPYC, Intel Xeon).", "r²SCAN relaxation of the stack in our DFT code, 10 runs (229 atoms): 103 to 203 s each on 16 vCPUs (AMD EPYC, Intel Xeon)."]}